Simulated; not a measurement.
{"formula": "Au3Al2", "space_group": "Pnma", "property": "relaxed structure and formation energy", "method": {"name": "r²SCAN", "program": "our DFT code", "known_error": "On alloys and other crystals with few anions or none in our tests, it missed measured formation enthalpies by 0.05 eV per atom and volumes by 1.5% on average. Its competing phases and elements may have used any of our builds. Put on one zero, their energies agreed within 0.13 meV per atom in nine of ten, but about one magnetic run in fifty ended in another state."}, "notes": ["A learned potential took the relaxation's first steps, and DFT finished it. No distortion of lower symmetry was looked for, except any that an order of spins or orbitals brings, so the crystal may be unstable against one.", "The values with spin–orbit coupling rest on a further run, with no atom moved. All the others leave it out. In our tests on six compounds, our DFT code and VASP differed by 0.01 eV per atom on average in the coupling's effect on the formation energy.", "The hull is built from a list of measured and predicted phases of these elements, in the same method. Most of those were relaxed by a learned potential and then loosely by DFT, which in a few left the potential's cell as it was.", "In our tests the cohesive energies of 22 transition metals missed by 0.4 eV per atom on average, and a compound carries its elements' errors in proportion.", "The states at the Fermi level are averaged over about 0.1 eV.", "A label such as Au1 counts that element's sites, in the structure's order.", "The formation energy is relative to fcc Au and fcc Al."], "caution": "Some of these results are doubtful; see the notes after them.", "structure": {"cell": {"a": 12.099, "b": 3.662, "c": 7.98}, "sites": [["Au", "4c", 0.0229, 0.25, 0.1265], ["Au", "4c", 0.1566, 0.25, 0.4424], ["Au", "4c", 0.1713, 0.25, 0.8182], ["Al", "4c", 0.2365, 0.25, 0.1296], ["Al", "4c", 0.4883, 0.25, 0.8535]], "relaxed_in": "r²SCAN", "before_relaxation": {"source": "a guess, made by putting other elements into another crystal's structure, and relaxing or resizing it with learned potentials", "space_group": "Pnma", "cell": {"a": 12.216, "b": 3.678, "c": 7.948}, "sites": [["Au", "4c", 0.0252, 0.25, 0.1259], ["Au", "4c", 0.1556, 0.25, 0.4417], ["Au", "4c", 0.1712, 0.25, 0.8136], ["Al", "4c", 0.236, 0.25, 0.1258], ["Al", "4c", 0.4881, 0.25, 0.852]]}}, "values": {"formation_energy_eV_per_atom": -0.358, "energy_above_hull_meV_per_atom": 7, "cohesive_energy_eV_per_atom": 3.85, "band_gap_eV": 0.0, "states_at_fermi_level_per_eV_per_atom": 0.21, "unenhanced_sommerfeld_coefficient_mJ_per_K2_per_mol_of_atoms": 0.49, "density_g_per_cm3": 12.11, "volume_Å3_per_atom": 17.68, "magnetic_order": "none", "formation_energy_with_spin_orbit_eV_per_atom": -0.385, "band_gap_with_spin_orbit_eV": 0.0, "states_at_fermi_level_with_spin_orbit_per_eV_per_atom": 0.2, "dimensions_of_bonding": 3, "is_polar": false, "nearest_neighbours_Å": {"Au–Al": 2.58}, "neighbours": {"Au1": "3 Al at 2.58 Å and 6 Au at 2.78 to 3.05 Å", "Au2": "6 Al at 2.61 to 2.69 Å and 4 Au (2 at 2.94 and 2 at 3.00 Å)", "Au3": "4 Al (1 at 2.60, 1 at 2.61 and 2 at 2.62 Å) and 6 Au at 2.94 to 3.05 Å", "Al1": "7 Au at 2.58 to 2.69 Å", "Al2": "6 Au at 2.58 to 2.63 Å and 2 Al at 2.98 Å"}, "lowest_mixture_of_other_formulas": [{"formula": "Au7Al4", "space_group": "P2_1/m", "share_of_atoms": 0.88, "formation_energy_eV_per_atom": -0.349, "structure_is_from": "our own calculations"}, {"formula": "AuAl2", "space_group": "Fm-3m", "share_of_atoms": 0.12, "formation_energy_eV_per_atom": -0.483, "structure_is_from": "the Materials Project"}], "energy_above_that_mixture_meV_per_atom": 7}, "notes_on_the_results": {"notes": ["Learned potentials relaxed some other structures of this formula and put them higher, and DFT didn't calculate them, so one may still be lower. The nearest is in space group P-3m1, and is estimated to lie about 25 meV per atom higher.", "The relaxed crystal is itself among the listed phases, one built by analogy with a form of Au₃Ga₂.", "No lower state came from starting with parallel spins."]}, "run_times": {"relaxation_and_ground_state": ["The learned potential PET-MAD, first guess at the structure, which DFT may not use (20 atoms): 11 s on 4 vCPUs (AMD EPYC).", "Our DFT code, r²SCAN single point, 2 runs (20 atoms): 23 s (120 k-points, light settings) and 43 s (24 k-points, spin-polarised) on 4 vCPUs (Intel Xeon).", "Our DFT code, r²SCAN single point, 3 runs (20 atoms): from 6 s to 8 s (both of those: 120 k-points, spin-polarised, light settings) on 16 vCPUs (AMD EPYC), summing to 22 s.", "Our DFT code, r²SCAN relaxation, 2 runs (20 atoms): 32 s (120 k-points, 8 steps) and 77 s (240 k-points, 7 steps) on 16 vCPUs (Intel Xeon).", "Our DFT code, r²SCAN single point with band energies (20 atoms, 144 k-points, bands at 120 k-points): 23 s on 16 vCPUs (Intel Xeon).", "Our DFT code, r²SCAN single point with density of states (20 atoms, 64 k-points, 512-point k-mesh for the density of states): 22 s on 16 vCPUs (Intel Xeon).", "Our DFT code, r²SCAN+SOC single point with density of states (20 atoms, 64 k-points, 512-point k-mesh for the density of states): 1.9 min on 16 vCPUs (Intel Xeon).", "Together these used 82 vCPU-minutes."]}}